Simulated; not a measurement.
{"formula": "Ca2Ag3GaAl4", "space_group": "P-4m2", "property": "optical response and colour of a metal", "method": {"name": "r²SCAN", "program": "dft", "known_error": "In our tests on 21 metals, its reflectance near 633 nm missed the measured one by 4 percentage points in the median, but by 19 to 28 in copper, TiN and AuAl₂, and in an earlier test by 38 in VN."}, "notes": ["The spectrum is that of independent particles, without local fields or spin–orbit coupling. The free electrons' damping isn't calculated, but taken as 0.1 eV. The transitions between bands are smeared by 0.1 eV, and their lifetimes, which would smooth peaks and dips, are left out.", "A reflectance is a flat surface's at normal incidence, and the colour is that of its mirror reflection in daylight. They and ε are means over polarisations. The film is free-standing and has that mean ε, and the sunlight is AM1.5G. The sphere is far smaller than the wavelength, and a value for a range is a mean over photon energy. The dip is the lowest clear local minimum from 390 to 750 nm, and its place is only rough.", "r²SCAN puts the filled d bands of Ag too high, so any transitions from them begin too low, in a true metal by some tenths of an eV.", "The lowest plasmon is taken as the first energy at which ε₁ rises through zero with an ε₂ under 2, or under 5 if that zero is sharp. The strongest peak of energy loss can lie far higher. Over 8 eV ε₁ often grazes zero, so the plasmon can be many eV wide, and another zero could have counted. Its energy hasn't been tested against measurement."], "structure": {"cell": {"a": 4.285, "c": 11.142}, "sites": [["Ca", "2g", 0, 0.5, 0.249], ["Ag", "1a", 0, 0, 0], ["Ag", "2g", 0, 0.5, 0.6369], ["Ga", "1b", 0.5, 0.5, 0], ["Al", "1c", 0.5, 0.5, 0.5], ["Al", "1d", 0, 0, 0.5], ["Al", "2g", 0, 0.5, 0.865]], "relaxed_in": "r²SCAN", "starting_structure": "a calculated one from the Alexandria database"}, "values": {"unscreened_plasma_energy_of_free_electrons_eV": 5.72, "least_unscreened_plasma_energy_over_polarisations_eV": 4.93, "polarisation_of_plasmon_and_onset": "across c", "lowest_plasmon_eV": 12.04, "interband_onset_eV": null, "reflectance_percent": {"450 nm": 51, "550 nm": 61, "633 nm": 58, "650 nm": 58}, "permittivity_at_633_nm": {"ε1": -3.0, "ε2": 15}, "dip_in_reflectance": {"wavelength_nm": 440, "reflectance_percent": 50}, "interband_ε2": {"0.5 eV": 97, "0.75 eV": 38, "1 eV": 20, "1.25 eV": 14, "1.5 eV": 15, "2 eV": 16, "3 eV": 12, "5 eV": 4.3}, "plasmonic_quality_−ε1/ε2_at_633_nm": 0.2, "colour_CIELAB": {"L*": 82, "a*": -3, "b*": 8, "C*": 8}, "sunlight_absorbed_by_an_opaque_piece_percent": 32, "daylight_through_a_10_nm_film_percent": 28, "width_of_hyperbolic_range_eV": 0.0, "absorption_of_a_small_sphere_in_water_um2_per_um3": {"400 to 700 nm": 21, "700 to 1350 nm": 5.5}, "mean_interband_ε2_from_800_to_2500_nm": 30}, "ground_state": {"method": "r²SCAN", "program": "dft", "energy_above_hull_meV_per_atom": 63, "magnetic_order": "none"}, "notes_on_the_results": {"notes": ["The free electrons' plasma energy is 5.72 eV (6.1 across c and 4.9 along c). The plasmon is given for light polarised across c, where the crystal conducts best. That polarisation's ε₁ first rises through zero at 1.96 eV, but with an ε₂ of 19 that is too damped to count as a plasmon. The lowest zero that is sharp, or has little loss, is the plasmon at 12.04 eV.", "Up to 8 eV, the mean ε₂ of the transitions between bands has a local peak of 18 at 2.1 eV. For light polarised across c, the ε₂ of the transitions between bands is already over 1 at 0.3 eV, the lowest energy that is looked at, so no onset is given. A clear window, in which it stays under 1 just above the plasmon, is looked for only where the plasmon lies under 5 eV.", "At 633 nm, by axis, ε is 0.00 + 19i across c and −9.0 + 8.2i along c. Depending on the polarisation, it reflects 53% across c and 68% along c, a contrast of 15 points.", "The absorption of a small sphere of it in water has no strong, clear peak between 0.5 and 5 eV, but rises to 125 μm² per μm³ by 5 eV. The sphere's plasmon needs ε₁ near −3.5 and a small ε₂.", "From 2.59 eV to 3.10 eV, ε₁ is negative for one polarisation and positive for another. But to count as hyperbolic it has to be larger in size than ε₂ in both, and no such range is 0.05 eV wide. Within that stretch it comes nearest at 2.80 eV, where ε is −5.2 + 11i across c and 1.9 + 10i along c."]}, "run_times": {"this_property": ["r²SCAN single point with independent-particle optics (10 atoms, 294 k-points, 147-point k-mesh for the optics, 123 bands, k·p interpolation between the k-points): 75 s on 4 vCPUs (AMD EPYC)."]}}